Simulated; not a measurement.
{"formula": "IrV3O9", "space_group": "C2/c", "property": "lattice thermal conductivity", "of": {"temperature_K": 600}, "method": {"name": "the phonons' Boltzmann equation by relaxation times, with three-phonon and isotope scattering, and wave-like tunnelling between branches, on forces from r²SCAN+U", "program": "The DFT code and phono3py 4.13, with our own scripts for the force constants", "known_error": "In our tests near 300 K, some in PBEsol, crystals that were too anharmonic for this method or had imaginary modes came out at 0.3 to 4 times the measured value."}, "notes": ["The crystal is taken as perfectly ordered, and any mixing of its elements on one kind of site, as in a solid solution, would usually lower the conductivity, and greatly if their masses differ widely.", "An element's sites are numbered in the order in which the structure lists them.", "Wavevectors q are in the reciprocal axes of the conventional cell.", "The values leave out spin–orbit coupling.", "The remaining notes are on the crystal's structure and ground state.", "In our tests on oxides, the gap in r²SCAN with a U missed measured ones by 0.5 eV on average, and was about as often too wide as too narrow."], "caution": "Some of these results are doubtful; see the notes after them.", "structure": {"cell": {"a": 14.066, "b": 6.984, "c": 10.05, "beta": 125.99}, "sites": [["Ir", "4c", 0.25, 0.25, 0], ["V", "4e", 0, 0.4751, 0.25], ["V", "8f", 0.1223, 0.1002, 0.1815], ["O", "4a", 0, 0, 0], ["O", "8f", 0.0734, 0.3271, 0.1958], ["O", "8f", 0.1023, 0.3916, 0.9099], ["O", "8f", 0.1619, 0.0391, 0.8421], ["O", "8f", 0.2319, 0.1254, 0.1618]], "relaxed_in": "r²SCAN+U (U = 1 eV on V)", "starting_structure": "a calculated one from the Alexandria database"}, "values": {"conductivity_W_per_m_K": null}, "ground_state": {"method": "r²SCAN+U", "program": "dft", "energy_above_hull_meV_per_atom": 17, "magnetic_order": "none"}, "notes_on_the_results": {"notes": ["The conductivity isn't settled, since the fitted force constants give imaginary phonons, among them one of 15i cm⁻¹ at q = (0, 2/3, 0) (in the Brillouin zone of C2/c), with 63% of its kinetic energy on O (20% on O3 and 19% on O4), 21% on V (19% on V2) and 17% on Ir, so the crystal may be unstable at 0 K in this method, though the error from the fit or the k-points can be as large in a soft mode.", "With the imaginary modes simply left out, phono3py gives 1.4 W/(m K) at 600 K, as a mean over directions, with principal values from 1.3 to 1.6. That is by relaxation times and tunnelling, and without four-phonon scattering. It may be far off, and counts as no value. In our test in DFT, five real crystals with modes of up to 110i cm⁻¹ came out at 0.3 to 1.9 times their measured conductivities.", "Its harmonic spectrum, by frozen waves, leaves it unsettled whether any mode is imaginary. The lowest came out at 6i cm⁻¹ at q = (0, 2/3, 0)."]}, "run_times": {"this_property": ["Drawing of randomly displaced supercells: 2 s on 4 vCPUs (AMD EPYC).", "r²SCAN+U single point, 32 runs: from 19 s (104 atoms, 6 k-points) to 2.4 min (130 atoms, 4 k-points) on 16 vCPUs, summing to 24 min.", "r²SCAN+U single point, 30 runs: from 32 s (78 atoms, 6 k-points) to 12 min (130 atoms, 2×2×2 k-mesh) on 4 vCPUs, summing to 66 min.", "r²SCAN+U single point, 12 runs: from 3 s (104 atoms, 2×2×2 k-mesh) to 4 s (130 atoms, 6 k-points) on one H100 GPU, summing to 40 s.", "r²SCAN+U DFPT permittivity and Born charges with their ground state (26 atoms, 60 k-points, 96-point k-mesh for the field's response in a reduced basis): 3.6 min on one H100 GPU.", "phono3py, harmonic phonons, after a fit of force constants to given forces (26 atoms, 210 q-points): 3.4 min on 16 vCPUs (Intel Xeon).", "phono3py, phonon Boltzmann transport by relaxation times with three-phonon scattering, after a fit of force constants to given forces (26 atoms, 210 q-points): 6.3 min on 16 vCPUs (Intel Xeon).", "Together these used 13 vCPU-hours and 4.2 min of an H100."]}}